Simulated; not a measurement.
{"formula": "Nd3CoGaS7", "space_group": "P6_3", "property": "altermagnetism and spin splitting", "method": {"name": "r²SCAN", "program": "our DFT code", "known_error": "Its classing of a given order agreed with a second analysis for all 137 antiferromagnets in our tests, so it is as sure as the calculated order and structure."}, "notes": ["These values belong to the calculated collinear order, which may well not be the real one, and another order would have others.", "The class leaves out the moments of the 4f electrons that are held in the core, and so holds only while those have no order of their own.", "The remaining notes are on the crystal's structure and ground state.", "Nd is calculated as trivalent, with its 4f electrons held in the core, so their moment and levels are left out. Its PAW file is pslibrary's, regenerated with an added f projector that was set by agreement with VASP.", "r²SCAN can choose the wrong magnetic order, or give one to a crystal that really has none."], "caution": "The crystal's structure or ground state is in some doubt; see the notes after the results.", "values": {"is_altermagnet_without_4f_moments": false, "largest_spin_moment_within_a_sphere_without_4f_moments_μB": 2.45, "best_other_order_less_best_altermagnet_meV_per_magnetic_atom": -3.9}, "structure": {"cell": {"a": 9.908, "c": 6.2}, "sites": [["Nd", "6c", 0.1545, 0.3762, 0], ["Co", "2a", 0, 0, 0.1854], ["Ga", "2b", "1/3", "2/3", 0.5765], ["S", "2b", "1/3", "2/3", 0.2148], ["S", "6c", 0.0972, 0.2301, 0.4192], ["S", "6c", 0.0922, 0.5697, 0.7244]], "relaxed_in": "r²SCAN", "starting_structure": "a calculated one from the Materials Project"}, "ground_state": {"method": "r²SCAN", "program": "our DFT code", "energy_above_hull_meV_per_atom": 11, "magnetic_order_without_4f_moments": "antiferromagnetic", "kind_of_order_is_decided_in_this_method": false}, "notes_on_the_results": {"notes": ["In the calculated order, spins are parallel out to 9.30 Å, and opposed in 2/3 of the Co–Co pairs at 9.91 Å and in 2/3 at 10.38 Å. The real crystal's pattern can be another.", "It isn't an altermagnet, since a translation takes one spin's atoms to the other's, which makes the two spins' bands the same at every k-point. Of the orders that were searched, the best altermagnet lies 3.9 meV per Co higher. That compares the best order of each sort on the structure and k-points of the search's rougher runs, and so leaves out what each gains by relaxing.", "The remaining notes are on the crystal's structure and ground state.", "In its magnetic order, a distortion shifts atoms by up to 0.02 Å, which is averaged out in the structure that is given.", "Without a U, the gap in r²SCAN of a compound with moments on an open d shell can be several times too narrow."]}}